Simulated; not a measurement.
{"property": "capture of carriers at a defect's level", "host": "α-quartz SiO₂", "formula": "SiO2", "space_group": "P3_221", "defect": "P on a site of O", "symbol": "P_O", "level": "(0/-1)", "series": ["Capture at the levels of P_O in α-quartz SiO₂", "Capture at the (0/-1) level of P_O in α-quartz SiO₂, alone and with a neighbouring defect", "Capture at the (0/-1) level of defects on a site of O in α-quartz SiO₂", "Capture at the (0/-1) level of P on an anion's site, in several hosts"], "method": "Every value is calculated by DFT, and not measured, in our plane-wave PAW DFT code. Each is under its method's name: the screened hybrid HSE06; DD-r²SCAN, which is r²SCAN with a share of 1/ε∞ = 0.417 of unscreened exact exchange; the middle-range hybrid HISS; or plain r²SCAN, whose gap is too narrow. The cell has 144 sites, on r²SCAN's lattice, with one mean-value k-point and smooth cutoffs centred on 510 eV (HSE06 and HISS) and 540 eV (DD-r²SCAN and r²SCAN). Each charge's start came from a search of many sites, shapes and spins in r²SCAN and HSE06. HSE06 relaxed those starts. To find two states that a downhill path joins, one charge's structure is then given the other charge and relaxed. Each method relaxed both states at those spins, and followed each along the line through the minima, with closed shells kept unpolarised. Lower electronic states were searched for at both minima's structures, and not at the other points. The points take a looser SCF tolerance than the default, which moved a test's energy by under 0.2 meV. Where the carrier leaves its orbital on the defect, the difference of the two curves is extended as a straight line. Levels have Kumagai and Oba's correction (Phys. Rev. B 89, 195205), and count from that method's own band edges. The ions beyond the cell are added, as a second vibration that a point charge displaces, to the relaxation energies, Huang–Rhys factors, light, barriers and cross-sections. Cross-sections follow Alkauskas, Yan and Van de Walle (Phys. Rev. B 90, 075202), on each method's anharmonic curves. All take HSE06's electron–phonon coupling with the bands within 26 meV of the edge, uncorrected for the cell's charge, and a point charge's Sommerfeld factor at HSE06's harmonic mean mass. That analysis is by our own code. There is no spin–orbit coupling, dispersion term, vibrational entropy or narrowing of the gap by vibrations.", "lab_check": {"result": "This kind missed most of the marks that were set before it was compared with measurements. Only its levels passed. The figures are HSE06's, mostly for Si, Ge and GaN, and no gate oxide or silicon nitride was checked.", "levels": "Passed in HSE06 and DD-r²SCAN, and missed in the other two. 55 of 57 were found, and missed by 0.13 eV on average (10% of the gap), and by up to 0.67. DD-r²SCAN's missed by 0.13, HISS's by 0.18 and r²SCAN's by 0.28. Differences within a host missed by 0.14 eV, which is 90% of their mean size, though those over 0.2 eV had the right sign in 93% of pairs. The only three in oxides (Ga₂O₃ and ZnO) were all about 0.4 eV too shallow (34 to 71% of their depth). HSE06's gaps of GaN and AlN are 8% too narrow, and the other hybrids' 5 to 16% too wide. Oxides' gaps may be further off.", "relaxation_energies": "Missed. 20 were too large by 0.17 eV on average (53% of the measured mean), as an offset and not a factor, and the other hybrids' were larger still. In GaN about 0.07 eV of that comes from how the measured ones are defined. Changes within a host were good to 28%, and those over 0.1 eV had the right sign in 96% of pairs. Ten phonon energies were 37% too low, largely as they leave out the ions beyond the cell.", "light": "Missed. All 16 energies were too low, by 0.45 eV on average (17%; DD-r²SCAN's missed by 12% and HISS's by 11%) and by up to 1.3 in ZnO, though changes over 0.2 eV within a host all had the right sign. Ten widths in GaN were within 11% on average, but their order was unreliable.", "cross_sections": "Missed badly. 30 of 44 got a value. The 16 that release under three times their relaxation energy were off by a median factor of 10, and by up to 10⁵. The other 14 were off by a median factor of about 6,000, and by up to 10¹⁰ or more, nearly all too low, as were all 7 at attractive centres.", "barriers": "Missed. The cross-sections' own had a value for only 11, which missed by 0.02 eV on average, or as much as their size. Of the 16 classical barriers on the curves, 8 were under 0.1 eV, and the rest were 0.12 to 2.3 eV. So a high barrier or a small cross-section here doesn't show that the real capture is slow."}, "known_error": "A random sample, of 69 levels of 25 defects, was repeated in HSE06 in a cell about twice as large, at one k-point. In gaps over 2 eV the levels moved by 0.3% of the gap on average, the relaxation energies by 1.5% of their mean and the barriers by 5% of theirs. In narrower gaps those were 1.3%, 7% and 27%, the last mostly in a few cases. Cross-sections typically moved under twofold, but at worst by over 10⁵ (in Ge). By the later, fuller set of those repeats, about one in nine distances between the minima, and one in seven Huang–Rhys factors, moved by 10% or more. Searching 26 crossings in all coordinates changed their barriers by about 20% of their mean, and lowered 5 by over 0.1 eV. In a small cell, VASP's HSE06 repeated 172 sums of the two relaxation energies to 0.3% of their mean in the wider gaps, and to 0.5% in the narrower. In one more it ended in another electronic state, and was 55% higher. A barrier that rests on an extended curve is rough. Searching 47 defects again, with three times the random moves, found a state that was over 0.1 eV lower at 5 of their 154 stable charges (3%), all in oxides.", "definitions": "Q is the mass-weighted distance along the straight line from the higher charge's minimum (x = 0) to the lower's (x = 1). A charge's relaxation energy is its energy at the other's structure above its own minimum. Its phonon energy is from the cell's curvature along Q about that minimum, and its Huang–Rhys factor counts the phonons in its relaxation. A barrier on the curves is the least classical energy at which the two states meet, with the carrier at its band's edge. Tunnelling or a crossing off the line can make a real activation energy far lower, and a repulsive centre's field adds to it. Marcus's is (released − λ)²/4λ, for the mean relaxation energy λ, where the two are within twofold. A capture is inverted if it releases more than the final charge's relaxation energy. Light's energies are vertical ones, between the level and that band's edge. They're given where they lie in the gap and both charges keep the carrier on the defect, and don't show that it glows. A width is at half height, for a Gaussian. It takes one vibration along the line for all those in the cell, and so is narrower than they would give wherever soft and stiff ones both take part. A cross-section is for direct capture by many phonons alone, into one final structure, and is the coefficient over √(3kT/m), with the density-of-states mass. It leaves out capture through excited or hydrogen-like states, other vibrations, Auger capture and light, so a real one can be far larger. The carrier is taken to be in its band, though many oxides trap holes by themselves. A host's atom between the sites, with an empty site beside it, has sometimes just swung aside by about 1 Å, with its bonds whole. A small v is a vacancy.", "notes_with_values_in_HSE06_unless_they_name_another_method": ["Some of these results are doubtful; see the notes after them."], "band_gap_eV": {"HSE06": 7.82, "DD-r²SCAN": 10.58, "HISS": 8.97, "r²SCAN": 6.61}, "level_above_valence_band_eV": {"HSE06": 4.92, "DD-r²SCAN": 6.75, "HISS": 5.72, "r²SCAN": 4.06}, "distance_between_the_minima_u½Å": {"HSE06": 1.82, "DD-r²SCAN": 1.72, "HISS": 1.78, "r²SCAN": 1.78}, "longest_move_of_an_atom_Å": {"HSE06": 0.13, "DD-r²SCAN": 0.11, "HISS": 0.12, "r²SCAN": 0.14}, "part_of_each_relaxation_energy_from_ions_beyond_the_cell_eV": 0.33, "states": [{"charge": 0, "net_spin_μB": 1, "structure_in_HSE06": "One P lies 0.73 Å from a 2-fold site of O, with 2 Si at 2.16 to 2.17 Å.", "relaxation_energy_eV": {"HSE06": 1.01, "DD-r²SCAN": 1.03, "HISS": 1.03, "r²SCAN": 0.98}, "phonon_energy_meV": {"HSE06": 41, "DD-r²SCAN": 44, "HISS": 42, "r²SCAN": 41}, "Huang_Rhys_factor": {"HSE06": 19.0, "DD-r²SCAN": 19.0, "HISS": 19.0, "r²SCAN": 19.0}}, {"charge": -1, "net_spin_μB": 0, "structure_in_HSE06": "One P lies 0.75 Å from a 2-fold site of O, with 2 Si at 2.09 to 2.10 Å.", "relaxation_energy_eV": {"HSE06": 1.0, "DD-r²SCAN": 1.03, "HISS": 1.03, "r²SCAN": 0.98}, "phonon_energy_meV": {"HSE06": 42, "DD-r²SCAN": 45, "HISS": 44, "r²SCAN": 42}, "Huang_Rhys_factor": {"HSE06": 19.0, "DD-r²SCAN": 18.0, "HISS": 19.0, "r²SCAN": 18.0}}], "electron_capture": {"reaction": "P_O(0) + e⁻ → P_O(-1)", "centre": "neutral", "energy_released_eV": {"HSE06": 2.91, "DD-r²SCAN": 3.83, "HISS": 3.25, "r²SCAN": 2.54}, "Marcus's_barrier_eV": {"HSE06": 0.9, "DD-r²SCAN": 1.92, "HISS": 1.2, "r²SCAN": 0.63}, "emitted_light_eV": {"HSE06": 1.91, "DD-r²SCAN": 2.81, "HISS": 2.23, "r²SCAN": 1.57}, "its_width_at_0_K_eV": {"HSE06": 0.61, "DD-r²SCAN": 0.63, "HISS": 0.62, "r²SCAN": 0.61}, "absorbed_light_that_frees_the_carrier_eV": {"HSE06": 3.91, "DD-r²SCAN": 4.86, "HISS": 4.28, "r²SCAN": 3.52}, "doubts_on_the_cross_section": "With the coupling at P_O(0) instead, HSE06 gives 7.8e-23 cm².", "direct_multiphonon_cross_section_at_300_K_cm²": {"HSE06": 9.6e-22, "DD-r²SCAN": "under 1e-24", "HISS": 1.8e-23, "r²SCAN": 5.3e-20}, "in_HSE06": {"coupling_eV_per_u½Å": 0.018, "coupling_taken_at": "P_O(-1)", "Sommerfeld_factor_at_300_K": 1.0, "coefficient_at_300_K_cm³_per_s": 1.6e-14, "cross_section_cm²": {"150 K": 4.3e-22, "450 K": 3.4e-21}, "its_activation_energy_near_300_K_eV": 0.06}}, "hole_capture": {"reaction": "P_O(-1) + h⁺ → P_O(0)", "centre": "attractive", "energy_released_eV": {"HSE06": 4.92, "DD-r²SCAN": 6.75, "HISS": 5.72, "r²SCAN": 4.06}, "barrier_on_the_curves_eV": {"HSE06": "over 2.5", "DD-r²SCAN": "over 2.5", "HISS": "over 2.5", "r²SCAN": "over 2.5"}, "Marcus's_barrier_eV": {"HSE06": "over 2.5", "DD-r²SCAN": "over 2.5", "HISS": "over 2.5", "r²SCAN": 2.43}, "emitted_light_eV": {"HSE06": 3.91, "DD-r²SCAN": 5.72, "HISS": 4.69, "r²SCAN": 3.08}, "its_width_at_0_K_eV": {"HSE06": 0.62, "DD-r²SCAN": 0.63, "HISS": 0.63, "r²SCAN": 0.61}, "absorbed_light_that_frees_the_carrier_eV": {"HSE06": 5.92, "DD-r²SCAN": 7.77, "HISS": 6.75, "r²SCAN": 5.04}, "doubts_on_the_cross_section": "In HSE06 the capture releases over three times its relaxation energy, where one vibration gives far too little, and other routes usually take over. An attractive centre often captures much faster through its hydrogen-like states.", "direct_multiphonon_cross_section_at_300_K_cm²": {"HSE06": "under 1e-24", "DD-r²SCAN": "under 1e-24", "HISS": "under 1e-24", "r²SCAN": "under 1e-24"}, "in_HSE06": {"coupling_eV_per_u½Å": 0.0014, "coupling_taken_at": "P_O(0)", "Sommerfeld_factor_at_300_K": 63.0}}, "agreement_between_methods": {"the_level_lies": {"in the gap's upper half": "HSE06, DD-r²SCAN, HISS and r²SCAN"}, "the_lower_barrier_on_the_curves_is": {"the electron's": "HSE06, DD-r²SCAN, HISS and r²SCAN"}, "the_electron's_capture_is": {"inverted": "HSE06, DD-r²SCAN, HISS and r²SCAN"}, "the_hole's_capture_is": {"inverted": "HSE06, DD-r²SCAN, HISS and r²SCAN"}, "range_of_λ_among_the_hybrids_as_percent_of_its_mean": 3}, "atoms_in_HSE06": {"orbital_that_takes_the_carrier": "By Löwdin's projections at x = 0.5 and one k-point, which can make like atoms differ, it has 79% on P1 (mostly p), and 0% on the half of the atoms that is furthest from the defect.", "bonds_and_near_distances_that_change_most_Å_from_0_to_-1": ["Si1–P1 2.161 → 2.091", "Si2–P1 2.170 → 2.100", "Si1–O4 1.612 → 1.643", "Si2–O1 1.623 → 1.653", "O2–Si2 1.623 → 1.653", "O5–Si2 1.611 → 1.637"], "columns": "atom | place at x = 0, in Å from the defect's middle | move to x = 1, in Å | moments at x = 0 and 1, in μB | Bader charges likewise", "nearest_atoms": ["P1 | 0.00 0.00 0.00 | 0.05 0.02 0.08 | 0.71 0.00 | -1.23 -1.85", "Si1 | -1.87 0.96 0.51 | 0.09 -0.02 -0.02 | 0.06 0.00 | 3.16 3.10", "Si2 | 1.01 1.23 -1.47 | -0.04 -0.05 0.07 | 0.05 0.00 | 3.14 3.08", "O1 | 2.46 1.49 -0.79 | 0.06 -0.04 -0.09 | 0.02 0.00 | -1.67 -1.68", "O2 | 1.13 0.26 -2.77 | 0.02 0.05 -0.02 | 0.02 0.00 | -1.68 -1.68", "O3 | 0.98 0.01 2.94 | 0.01 -0.07 0.11 | 0.02 0.00 | -1.68 -1.69", "O4 | -1.66 2.08 1.65 | -0.09 0.04 -0.02 | 0.02 0.00 | -1.68 -1.69", "O5 | 0.37 2.62 -1.97 | 0.00 -0.02 0.03 | 0.00 0.00 | -1.68 -1.68"]}, "curves_in_HSE06": {"columns": "x | Q in u½Å | the cell's energy in eV above its own minimum, of P_O(0) | of P_O(-1). Brackets mark a point that the curve leaves out, as one charge's electrons are changing their state there or before it, and a dash one that wasn't obtained.", "points": ["-2.01 | -3.66 | 2.600 | 5.592", "-1.47 | -2.68 | 1.399 | 3.854", "-0.96 | -1.75 | 0.597 | 2.471", "-0.46 | -0.84 | 0.138 | 1.398", "0.00 | 0.00 | 0.000 | 0.668", "0.25 | 0.46 | 0.041 | 0.379", "0.50 | 0.91 | 0.167 | 0.170", "0.75 | 1.37 | 0.377 | 0.043", "1.00 | 1.82 | 0.673 | 0.000", "1.45 | 2.65 | 1.431 | 0.144", "1.92 | 3.50 | 2.520 | 0.605", "2.39 | 4.36 | 3.941 | 1.404", "2.88 | 5.26 | 5.761 | 2.602"]}, "host_crystal": {"primitive_cell_Å": ["4.9192 0.0000 0.0000", "-2.4596 4.2602 0.0000", "0.0000 0.0000 5.4160"], "supercell_matrix": [[-2, 1, 0], [-2, -3, 0], [2, 1, 2]], "nearest_image_Å": 13, "means_over_directions_in_r²SCAN": {"optical_permittivity": 2.4, "static_permittivity": 4.5, "mean_longitudinal_optical_phonon_meV": 124}, "masses_of_one_band_and_valley_in_HSE06": {"electron": {"density_of_states": 0.49, "harmonic_mean": 0.49}, "hole": {"density_of_states": 4.2, "harmonic_mean": 3.0}}}, "notes_on_the_results": {"notes_with_values_in_HSE06_unless_they_name_another_method": ["A level that involves a strongly relaxed state can depend on the cell. "]}, "run_times": ["HSE06 relaxation and search for lower electronic states in our DFT code, 3 runs (144 atoms): 15 to 18 s each on one H200.", "HSE06 in our DFT code: both charges' relaxations, the points of both curves, and the searches for lower electronic states (144 atoms): 138 s on one H200.", "HSE06 relaxation of the perfect supercell, and band edges in the primitive cell, in our DFT code (144 atoms): 15 s on one H200.", "HSE06 electron–phonon couplings with the band edges in our DFT code (144 atoms): 106 s on one H200.", "DD-r²SCAN in our DFT code: both charges' relaxations, the points of both curves, and the searches for lower electronic states (144 atoms): 173 s on one H200.", "DD-r²SCAN relaxation of the perfect supercell, and band edges in the primitive cell, in our DFT code (144 atoms): 14 s on one H200.", "HISS in our DFT code: both charges' relaxations, the points of both curves, and the searches for lower electronic states (144 atoms): 173 s on one H200.", "HISS relaxation of the perfect supercell, and band edges in the primitive cell, in our DFT code (144 atoms): 24 s on one H200.", "r²SCAN in our DFT code: both charges' relaxations, the points of both curves, and the searches for lower electronic states (144 atoms): 305 s on 32 vCPUs (AMD EPYC).", "r²SCAN relaxation of the perfect supercell, and band edges in the primitive cell, in our DFT code (144 atoms): 10 s on 32 vCPUs (AMD EPYC)."]}